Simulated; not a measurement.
{"formula": "PbFeO(BO3)", "space_group": "Pnma", "property": "a first look at the mean thermal expansion and, from orthorhombic up, each axis's", "method": {"name": "quasi-harmonic phonons in a learned potential, starting from the crystal as relaxed in r²SCAN+U (U = 2.5 eV on Fe)", "program": "the learned potential PET-OMat", "settings": {"potential": "PET-OMat"}, "in_general": "The potential, not DFT, relaxes the crystal, whose phonons are calculated with it pulled and pushed. Grüneisen's relation gives the expansion, at the volume of 0 K. A potential's phonons can change erratically with strain. Which axis expands most is often wrong. The potential gives the forces and stresses. Our own scripts relax the crystal and take its compliance and force constants by finite differences, phonopy interpolates those, and the scripts sum over the modes."}, "caution": "Some of these results are doubtful; see the notes after them.", "structure": {"cell": {"a": 7.125, "b": 6.01, "c": 8.301}, "sites": [["Pb", "4c", 0.0704, 0.25, 0.3584], ["Fe", "4a", 0, 0, 0], ["B", "4c", 0.2801, 0.25, 0.7677], ["O", "4c", 0.1802, 0.25, 0.9098], ["O", "4c", 0.3981, 0.25, 0.382], ["O", "8d", 0.168, 0.5513, 0.1969]], "relaxed_in": "r²SCAN+U (U = 2.5 eV on Fe)", "starting_structure": "a measured one from the Crystallography Open Database"}, "values": {"mean_linear_thermal_expansion_at_300_K_by_a_learned_potential_in_10⁻⁶/K": null, "mean_linear_thermal_expansion_from_300_to_1000_K_by_a_learned_potential_in_10⁻⁶/K": null, "mean_Grüneisen_parameter_at_300_K_by_a_learned_potential": null, "thermal_pressure_coefficient_at_300_K_by_a_learned_potential_in_MPa/K": null, "Reuss_bulk_modulus_at_300_K_by_a_learned_potential_in_GPa": null, "heat_capacity_at_constant_pressure_at_300_K_by_a_learned_potential_in_J/(K·mol_of_atoms)": null, "thermal_expansion_along_a_at_300_K_by_a_learned_potential_in_10⁻⁶/K": null, "thermal_expansion_along_b_at_300_K_by_a_learned_potential_in_10⁻⁶/K": null, "thermal_expansion_along_c_at_300_K_by_a_learned_potential_in_10⁻⁶/K": null}, "notes_on_the_results": {"notes": ["Thermal expansion, quasi-harmonic to first order, in the learned potential PET-OMat, which learned PBE: not settled, since on a structure that the potential relaxed and DFT didn't, the crystal's phonons, averaged over its pulls and pushes, have an imaginary mode of 39i cm⁻¹ at q = (0.25, 0.05, 0.06), which has 66% of its kinetic energy on Pb. It may be unstable, or turn so under a slight strain, but a potential can also invent such a mode. Here q is in the reciprocal axes of the conventional cell."]}, "run_times": {"this_calculation": ["The learned potential PET-OMat, relaxation (28 atoms): 15 s on 4 vCPUs (AMD EPYC).", "The learned potential PET-OMat, relaxation, and quasi-harmonic phonons in supercells (28-atom unit cell): 7.2 min on 4 vCPUs (AMD EPYC).", "Together these used 30 vCPU-minutes."]}}